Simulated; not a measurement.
{"material": "amorphous SiO₂/largely crystalline HfO₂ with an oxide layer of V, at 3.6×10¹⁴ cations/cm²", "family": "thinner and thicker dipole layers between amorphous silica and largely crystalline hafnia", "design": {"dopant": "V", "codopant": null, "share": 50, "cations": 4}, "added_cations_1e14_per_cm2": {"V": 3.63}, "method": "Learned potentials made this structure. NEP89 quenched the two films, and PET-MAD relaxed them, and then, with every mass set to 25 u, melted the middle of the stack at 5000 K, held it at 3200 K for 4.5 ps, cooled it to 1400 K in 9 ps and then to 100 K, and relaxed it. r²SCAN at 500 eV (PAW, Γ point, dipole correction) then relaxed it for up to 12 steps, towards 0.12 eV/Å. Atoms tagged 0 stayed where the potentials put them, and those tagged 2 moved as one body. The undoped stacks' and crystalline oxides' values were calculated beforehand in the DFT code, with the same PAW files. A threshold shift is the vacuum step of a blank, which is the same stack with a layer of HfO₂, less this stack's. The blank's layer has as many cations as this one. What HSE06 adds to the blank is taken from a blank with eight. No cell was tested for whether bonds still join the silica to the hafnia.", "check_against_measurements": "At this dose the method failed its check. With La, Al and Y, mean shifts from the blank were 0.165 V off, where predicting no shift gives 0.166, though the three came out in the measured order. From the stack with no layer, which wasn't the check's zero, they were 0.05 V off. The measured values were interpolated or scaled from other doses, and the other elements and quantities are unchecked at this one. No measured shift was compared for V.", "limits": "There is no silicon channel, gate metal or fixed charge, and the layer was put at the interface by hand. The potentials have no explicit long-range electrostatics. PET-MAD's energies favour large dipoles more than r²SCAN's do, so it probably exaggerates differences between layers. The slab's free faces can set its gap. The melt's height is fixed by an assumed volume for each oxide, which the added thickness mostly repeats.", "note": "This is one small glass. Its step scatters from glass to glass by 0.6 to 1.2 V, depending on the layer, so only the mean of many is a prediction. A state's shares are as the DFT code divides it among the atoms, and another division would give other shares.", "zero_of_the_shifts": "The blank only adds HfO₂ to HfO₂, which should shift nothing, yet its vacuum step lies 0.21 ± 0.05 V from that of the stack with no layer, for an unknown cause. So the zero of these shifts is unsure by about that much, and those from the blank were mostly more negative than the measured ones. This layer's mean shift is negative from the blank and positive from the stack with no layer, so the calculation doesn't show which way it moves a threshold.", "threshold_shift_of_all_cells_V": {"mean": -0.183, "standard_error": 0.064, "cells": 127, "mean_from_the_stack_with_no_layer": 0.032}, "r2SCAN": {"vacuum_step_hafnia_less_silica_eV": -0.997, "slab_gap_eV": 1.89, "highest_filled_state_shares": {"O": 0.96, "Si": 0.0, "Hf": 0.04, "V": 0.0}, "lowest_empty_state_shares": {"O": 0.25, "Si": 0.01, "Hf": 0.03, "V": 0.71}, "threshold_shift_V": -0.602, "largest_force_left_eV_per_angstrom": 0.119, "dopants": {"V": {"effective_coordination_number": 3.98, "oxygen_bond_angstrom": 1.722, "share_of_its_oxygens_on_Si": 0.35, "share_of_its_oxygens_on_Hf": 0.59}}, "Si_O_Si_bridges": 42, "oxygens_on_one_Si": 12, "O_O_bonds": 0}, "structure_from_the_learned_potentials": {"cell_angstrom": [10.5, 10.5, 29.0], "elements": "O O Si O O Si O Si Si O O O Si O O O O O O O O O O Si O O O O O Si Si O Si Si O O O O Si O O O O Si Si O Si Si Si O O Si Si O Si O O O Si O O O Si O Si O O Si O O O Si O O Hf O O O Hf O Hf O O O O O O Hf O O Hf O O O O O Hf O Hf O Hf O Hf O Hf Hf O Hf Hf Hf O Hf O O Hf O O Hf O Hf O Hf O O O O O O O O Hf Hf O Hf O O O O Hf O Hf O O O O O O O O V O V V V O O O O", "tags": "10111001000001111011110001100110010111100010001010000010110100100001101012122121121112211211112112221122221222212121212211221221111211122221121211111111111111", "positions_angstrom": [[6.235, 7.343, 11.255], [4.267, 9.809, 9.106], [4.936, 0.773, 11.41], [8.983, 10.484, 18.321], [0.063, 0.094, 15.184], [1.011, 0.326, 7.058], [6.202, 9.382, 7.185], [7.42, 9.136, 13.536], [4.406, 6.244, 7.527], [1.91, 1.123, 5.957], [3.037, 5.492, 7.918], [6.726, 3.792, 5.498], [10.164, 8.204, 6.946], [1.017, 6.337, 10.367], [6.103, 3.113, 14.863], [2.116, 0.503, 13.33], [0.118, 1.272, 11.849], [7.624, 4.59, 7.916], [1.827, 9.948, 10.804], [7.037, 0.123, 14.161], [7.862, 1.534, 16.566], [3.634, 1.163, 10.485], [8.337, 10.475, 8.176], [10.288, 6.881, 9.487], [7.386, 8.302, 9.224], [1.933, 3.952, 9.66], [6.036, 8.283, 13.659], [5.408, 3.419, 7.779], [9.9, 5.67, 8.481], [1.06, 10.466, 12.152], [5.199, 8.111, 12.274], [10.489, 1.35, 7.764], [3.357, 1.663, 6.484], [1.32, 4.815, 10.88], [8.288, 2.269, 6.844], [0.047, 3.953, 11.386], [2.365, 5.023, 12.076], [2.373, 3.562, 17.689], [7.688, 7.958, 10.774], [9.252, 4.658, 5.994], [2.946, 2.609, 7.765], [0.332, 9.541, 6.332], [3.911, 7.167, 12.566], [2.288, 4.052, 8.093], [7.985, 3.82, 6.525], [8.599, 2.178, 9.48], [7.448, 2.406, 10.611], [4.647, 9.438, 7.564], [2.846, 10.462, 9.644], [0.233, 6.815, 6.311], [1.908, 10.267, 8.283], [6.268, 4.406, 8.769], [8.918, 1.454, 8.082], [4.84, 5.424, 6.161], [9.938, 2.707, 12.252], [10.433, 8.205, 8.56], [10.242, 6.353, 13.962], [6.57, 3.74, 10.205], [7.622, 9.087, 7.839], [9.069, 7.106, 10.604], [4.16, 0.255, 6.711], [5.475, 5.844, 8.736], [8.888, 1.497, 17.87], [4.175, 7.852, 7.317], [10.364, 5.351, 6.949], [8.543, 8.26, 6.786], [1.026, 4.237, 7.092], [3.344, 5.734, 13.134], [4.598, 4.667, 13.249], [4.233, 2.712, 5.567], [6.378, 1.173, 10.73], [5.255, 3.833, 6.183], [10.193, 7.296, 19.552], [6.793, 0.768, 23.442], [2.215, 8.24, 17.146], [6.796, 4.268, 23.452], [1.542, 0.766, 23.443], [2.406, 0.849, 16.342], [2.838, 9.509, 23.074], [1.136, 9.27, 18.482], [7.102, 6.087, 19.408], [9.563, 2.516, 21.683], [10.436, 7.885, 16.624], [4.858, 1.756, 12.716], [3.91, 7.133, 16.69], [9.235, 7.768, 23.495], [6.841, 6.015, 21.49], [9.848, 4.716, 14.914], [1.88, 6.449, 17.984], [6.838, 9.518, 21.485], [2.731, 5.298, 16.504], [4.454, 4.31, 16.473], [8.046, 4.788, 15.595], [5.488, 7.495, 19.746], [6.842, 2.525, 21.488], [3.703, 9.145, 18.307], [10.486, 5.593, 18.46], [1.59, 6.012, 21.49], [2.84, 2.512, 23.076], [6.794, 7.769, 23.444], [3.792, 2.281, 17.007], [10.276, 2.285, 17.769], [8.089, 9.515, 23.069], [4.31, 9.511, 21.683], [0.176, 0.766, 21.969], [8.09, 2.514, 23.073], [8.03, 2.3, 19.047], [8.09, 6.015, 23.076], [2.839, 6.01, 23.078], [0.175, 7.765, 21.97], [3.983, 7.762, 23.501], [5.425, 7.979, 17.832], [3.988, 4.26, 23.502], [5.738, 2.69, 17.854], [5.424, 7.762, 21.973], [6.521, 9.401, 16.689], [4.312, 6.013, 21.69], [6.478, 4.265, 16.643], [1.542, 7.762, 23.446], [0.179, 4.266, 21.973], [7.676, 7.825, 18.464], [9.494, 8.622, 18.235], [9.234, 0.763, 23.494], [9.561, 9.516, 21.677], [3.406, 2.727, 14.876], [3.982, 0.757, 23.496], [1.592, 2.522, 21.489], [0.338, 9.178, 12.788], [0.441, 4.245, 19.8], [0.708, 0.774, 19.923], [10.415, 8.213, 14.487], [5.429, 4.265, 21.977], [3.037, 1.42, 18.876], [1.248, 2.525, 19.136], [7.907, 9.106, 11.958], [4.315, 2.515, 21.689], [1.588, 9.513, 21.487], [9.238, 4.263, 23.496], [5.424, 0.763, 21.971], [8.543, 5.097, 18.458], [2.432, 10.149, 19.631], [1.545, 4.265, 23.451], [2.608, 5.808, 14.573], [9.562, 6.015, 21.686], [8.508, 8.559, 14.54], [8.32, 2.636, 11.953], [5.108, 0.9, 16.015], [0.508, 4.947, 16.502], [4.869, 9.666, 11.8], [4.731, 3.041, 13.902], [6.102, 5.986, 17.609], [6.402, 2.482, 19.532], [1.677, 0.118, 14.999], [6.658, 0.361, 15.868], [5.96, 4.224, 19.875], [5.63, 1.03, 19.834], [1.973, 8.857, 15.196], [10.134, 3.102, 13.804]]}, "structure_after_r2SCAN": {"cell_angstrom": [10.5, 10.5, 29.0], "elements": "O O Si O O Si O Si Si O O O Si O O O O O O O O O O Si O O O O O Si Si O Si Si O O O O Si O O O O Si Si O Si Si Si O O Si Si O Si O O O Si O O O Si O Si O O Si O O O Si O O Hf O O O Hf O Hf O O O O O O Hf O O Hf O O O O O Hf O Hf O Hf O Hf O Hf Hf O Hf Hf Hf O Hf O O Hf O O Hf O Hf O Hf O O O O O O O O Hf Hf O Hf O O O O Hf O Hf O O O O O O O O V O V V V O O O O", "tags": "10111001000001111011110001100110010111100010001010000010110100100001101012122121121112211211112112221122221222212121212211221221111211122221121211111111111111", "positions_angstrom": [[6.309, 7.359, 11.282], [4.267, 9.809, 9.106], [5.002, 0.81, 11.348], [9.455, 10.629, 18.168], [0.372, 0.119, 15.309], [1.011, 0.326, 7.058], [6.202, 9.382, 7.185], [7.641, 9.131, 13.463], [4.406, 6.244, 7.527], [1.91, 1.123, 5.957], [3.037, 5.492, 7.918], [6.726, 3.792, 5.498], [10.164, 8.204, 6.946], [1.066, 6.383, 10.322], [6.457, 3.313, 14.618], [2.192, 0.703, 13.235], [0.152, 1.366, 11.735], [7.624, 4.59, 7.916], [1.867, 10.01, 10.796], [7.482, 0.171, 14.034], [8.375, 1.678, 16.359], [3.69, 1.208, 10.436], [8.337, 10.475, 8.176], [10.288, 6.881, 9.487], [7.386, 8.302, 9.224], [1.953, 3.958, 9.663], [6.174, 8.427, 13.627], [5.408, 3.419, 7.779], [9.9, 5.67, 8.481], [1.115, 10.607, 12.114], [5.301, 8.197, 12.266], [10.489, 1.35, 7.764], [3.357, 1.663, 6.484], [1.362, 4.87, 10.857], [8.288, 2.269, 6.844], [0.057, 4.06, 11.36], [2.44, 5.085, 12.025], [2.885, 3.643, 17.556], [7.738, 7.95, 10.75], [9.252, 4.658, 5.994], [2.946, 2.609, 7.765], [0.332, 9.541, 6.332], [4.007, 7.255, 12.513], [2.288, 4.052, 8.093], [7.985, 3.82, 6.525], [8.599, 2.178, 9.48], [7.48, 2.432, 10.613], [4.647, 9.438, 7.564], [2.87, 10.498, 9.627], [0.233, 6.815, 6.311], [1.908, 10.267, 8.283], [6.268, 4.406, 8.769], [8.918, 1.454, 8.082], [4.84, 5.424, 6.161], [9.985, 2.784, 12.21], [10.433, 8.205, 8.56], [10.676, 6.416, 13.885], [6.581, 3.754, 10.209], [7.622, 9.087, 7.839], [9.083, 7.055, 10.596], [4.16, 0.255, 6.711], [5.475, 5.844, 8.736], [9.412, 1.621, 17.661], [4.175, 7.852, 7.317], [10.364, 5.351, 6.949], [8.543, 8.26, 6.786], [1.026, 4.237, 7.092], [3.516, 5.776, 12.998], [4.784, 4.724, 12.982], [4.233, 2.712, 5.567], [6.444, 1.173, 10.66], [5.255, 3.833, 6.183], [10.78, 7.483, 19.48], [7.407, 0.861, 23.261], [2.783, 8.362, 16.924], [7.41, 4.36, 23.271], [2.156, 0.859, 23.262], [2.868, 0.893, 16.167], [3.451, 9.601, 22.892], [1.7, 9.38, 18.27], [7.655, 6.198, 19.235], [10.177, 2.609, 21.502], [10.82, 7.94, 16.542], [5.012, 1.794, 12.652], [4.436, 7.232, 16.489], [9.848, 7.861, 23.314], [7.455, 6.107, 21.309], [10.322, 4.776, 14.848], [2.403, 6.608, 17.806], [7.452, 9.611, 21.304], [3.195, 5.366, 16.392], [4.93, 4.417, 16.363], [8.534, 4.901, 15.496], [6.033, 7.596, 19.568], [7.456, 2.617, 21.307], [4.264, 9.242, 18.107], [11.042, 5.763, 18.368], [2.204, 6.105, 21.309], [3.454, 2.605, 22.895], [7.408, 7.862, 23.263], [4.282, 2.345, 16.872], [10.83, 2.356, 17.568], [8.703, 9.607, 22.888], [4.924, 9.603, 21.502], [0.79, 0.859, 21.788], [8.704, 2.607, 22.892], [8.581, 2.497, 18.802], [8.704, 6.108, 22.894], [3.452, 6.103, 22.897], [0.789, 7.858, 21.788], [4.597, 7.855, 23.319], [5.966, 8.055, 17.654], [4.602, 4.353, 23.321], [6.24, 2.763, 17.687], [6.038, 7.855, 21.792], [7.011, 9.571, 16.554], [4.926, 6.105, 21.509], [6.923, 4.34, 16.46], [2.155, 7.855, 23.264], [0.793, 4.358, 21.792], [8.22, 7.944, 18.297], [10.028, 8.778, 18.164], [9.848, 0.855, 23.313], [10.175, 9.609, 21.496], [3.762, 2.918, 14.803], [4.596, 0.85, 23.315], [2.206, 2.615, 21.308], [0.41, 9.355, 12.819], [1.011, 4.344, 19.632], [1.275, 0.852, 19.746], [10.648, 8.258, 14.467], [6.043, 4.357, 21.796], [3.579, 1.493, 18.683], [1.767, 2.616, 18.963], [8.034, 9.125, 11.868], [4.928, 2.608, 21.508], [2.202, 9.606, 21.305], [9.852, 4.356, 23.315], [6.038, 0.855, 21.789], [9.136, 5.256, 18.358], [2.992, 10.224, 19.439], [2.159, 4.358, 23.27], [2.918, 5.827, 14.49], [10.176, 6.108, 21.505], [8.703, 8.422, 14.413], [8.359, 2.695, 11.949], [5.582, 1.064, 15.794], [0.984, 5.023, 16.437], [4.927, 9.718, 11.757], [5.03, 3.164, 13.743], [6.638, 6.067, 17.448], [6.967, 2.591, 19.358], [1.959, 0.196, 14.916], [7.14, 0.509, 15.718], [6.523, 4.323, 19.69], [6.235, 1.119, 19.659], [2.311, 8.943, 14.998], [10.327, 3.125, 13.746]]}, "run_times": ["melt and quench of 2 cells with the learned potential PET-MAD, 64 runs (158 atoms): 4,164 to 5,514 s each on 4 vCPUs (AMD EPYC).", "r²SCAN relaxation, 128 runs (158 atoms): 107 to 878 s each on 16 vCPUs (AMD EPYC, Intel Xeon).", "HSE06 single point, 4 runs (158 atoms): 490 to 1,251 s each on 16 vCPUs (AMD EPYC, Intel Xeon)."]}